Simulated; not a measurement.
{"formula": "Sc4Hf3O12", "space_group": "P1", "property": "electric field gradients and quadrupole couplings", "method": {"name": "r²SCAN", "program": "dft", "known_error": "In our tests on 74 crystals, 83 quadrupole couplings of various elements lay typically 10% from the measured ones, and within 25% four times in five, though small ones can be far off."}, "notes": ["The gradients are for atoms at rest. Vzz is the tensor's principal value of largest size. A coupling is the size of eQVzz/h, for the isotope's tabulated quadrupole moment Q (Stone, IAEA, INDC(NDS)-0833, 2021). A site's number counts its element's sites in the structure's order.", "Spin–orbit coupling is left out, which can move the gradients at and beside Hf. In our tests it moved some heavy elements' by next to nothing, and Bi's in Bi₂Se₃ by over half.", "The remaining notes are on the crystal's structure and ground state.", "The gap in r²SCAN is typically 20 to 30% too narrow, by our tests."], "caution": "Some of these results are doubtful; see the notes after them.", "structure": {"cell": {"a": 6.14, "b": 6.152, "c": 18.028, "alpha": 96.67, "beta": 96.77, "gamma": 99.67}, "sites": [["Sc", "1a", 0, 0, 0], ["Sc", "1a", 0.0018, 0.1083, 0.8238], ["Sc", "1a", 0.1225, 0.7715, 0.4054], ["Sc", "1a", 0.1323, 0.6571, 0.5815], ["Sc", "1a", 0.2297, 0.5852, 0.7626], ["Sc", "1a", 0.3291, 0.3241, 0.3336], ["Sc", "1a", 0.3376, 0.441, 0.1579], ["Sc", "1a", 0.3891, 0.2122, 0.5351], ["Sc", "1a", 0.4623, 0.9886, 0.9164], ["Sc", "1a", 0.5628, 0.9155, 0.0957], ["Sc", "1a", 0.6649, 0.6614, 0.667], ["Sc", "1a", 0.7971, 0.3207, 0.2507], ["Hf", "1a", 0.0661, 0.8849, 0.2012], ["Hf", "1a", 0.2222, 0.5137, 0.9713], ["Hf", "1a", 0.4585, 0.1037, 0.7392], ["Hf", "1a", 0.554, 0.8434, 0.305], ["Hf", "1a", 0.6448, 0.7758, 0.4919], ["Hf", "1a", 0.732, 0.5524, 0.8673], ["Hf", "1a", 0.7916, 0.4361, 0.0742], ["Hf", "1a", 0.8862, 0.1858, 0.6375], ["Hf", "1a", 0.9045, 0.2529, 0.4337], ["O", "1a", 0.0208, 0.4405, 0.3461], ["O", "1a", 0.0328, 0.4625, 0.8435], ["O", "1a", 0.0938, 0.3066, 0.5608], ["O", "1a", 0.1019, 0.3283, 0.0626], ["O", "1a", 0.1657, 0.226, 0.7231], ["O", "1a", 0.1786, 0.2215, 0.2216], ["O", "1a", 0.2181, 0.1906, 0.9305], ["O", "1a", 0.2185, 0.1895, 0.4277], ["O", "1a", 0.2297, 0.8899, 0.3092], ["O", "1a", 0.2518, 0.9126, 0.8088], ["O", "1a", 0.2844, 0.8628, 0.0103], ["O", "1a", 0.3, 0.8625, 0.5132], ["O", "1a", 0.3579, 0.7855, 0.6768], ["O", "1a", 0.3674, 0.7947, 0.1776], ["O", "1a", 0.4354, 0.6511, 0.394], ["O", "1a", 0.4489, 0.6395, 0.9033], ["O", "1a", 0.4989, 0.5567, 0.0587], ["O", "1a", 0.5103, 0.5529, 0.5573], ["O", "1a", 0.5524, 0.521, 0.2638], ["O", "1a", 0.5588, 0.5233, 0.761], ["O", "1a", 0.5611, 0.2237, 0.6429], ["O", "1a", 0.5871, 0.2427, 0.1426], ["O", "1a", 0.6184, 0.2082, 0.8484], ["O", "1a", 0.6216, 0.1972, 0.3472], ["O", "1a", 0.692, 0.1171, 0.0106], ["O", "1a", 0.6905, 0.1232, 0.5095], ["O", "1a", 0.7693, 0.9938, 0.7284], ["O", "1a", 0.7843, 0.9716, 0.2388], ["O", "1a", 0.8253, 0.8953, 0.3968], ["O", "1a", 0.8477, 0.8884, 0.8886], ["O", "1a", 0.8815, 0.8603, 0.5947], ["O", "1a", 0.8907, 0.5499, 0.9754], ["O", "1a", 0.8925, 0.8527, 0.0942], ["O", "1a", 0.8962, 0.5763, 0.4765], ["O", "1a", 0.951, 0.5415, 0.1832], ["O", "1a", 0.9546, 0.5329, 0.676]], "relaxed_in": "r²SCAN", "starting_structure": "a calculated one from the Materials Project"}, "values": {"sites": {"Sc1": {"Vzz_1e21_V_per_m2": 3.93, "asymmetry": 0.64, "Vzz_axis": "at 82° to its shortest bond (to O)", "isotope": "45Sc", "quadrupole_coupling_size_MHz": 20.9, "highest_NQR_line_MHz": 4.29}, "Sc2": {"Vzz_1e21_V_per_m2": 3.76, "asymmetry": 0.53, "Vzz_axis": "at 64° to its shortest bond (to O)", "isotope": "45Sc", "quadrupole_coupling_size_MHz": 20.0, "highest_NQR_line_MHz": 4.17}, "Sc3": {"Vzz_1e21_V_per_m2": 3.07, "asymmetry": 0.13, "Vzz_axis": "at 75° to its shortest bond (to O)", "isotope": "45Sc", "quadrupole_coupling_size_MHz": 16.3, "highest_NQR_line_MHz": 3.49}, "Sc4": {"Vzz_1e21_V_per_m2": 3.4, "asymmetry": 0.25, "Vzz_axis": "at 84° to its shortest bond (to O)", "isotope": "45Sc", "quadrupole_coupling_size_MHz": 18.1, "highest_NQR_line_MHz": 3.85}, "Sc5": {"Vzz_1e21_V_per_m2": 3.01, "asymmetry": 0.55, "Vzz_axis": "at 81° to its shortest bond (to O)", "isotope": "45Sc", "quadrupole_coupling_size_MHz": 16.0, "highest_NQR_line_MHz": 3.32}, "Sc6": {"Vzz_1e21_V_per_m2": 3.71, "asymmetry": 0.39, "Vzz_axis": "at 82° to its shortest bond (to O)", "isotope": "45Sc", "quadrupole_coupling_size_MHz": 19.7, "highest_NQR_line_MHz": 4.16}, "Sc7": {"Vzz_1e21_V_per_m2": 3.93, "asymmetry": 0.54, "Vzz_axis": "at 68° to its shortest bond (to O)", "isotope": "45Sc", "quadrupole_coupling_size_MHz": 20.9, "highest_NQR_line_MHz": 4.35}, "Sc8": {"Vzz_1e21_V_per_m2": 5.08, "asymmetry": 0.15, "Vzz_axis": "at 64° to its shortest bond (to O)", "isotope": "45Sc", "quadrupole_coupling_size_MHz": 27.0, "highest_NQR_line_MHz": 5.78}, "Sc9": {"Vzz_1e21_V_per_m2": 3.62, "asymmetry": 0.57, "Vzz_axis": "at 82° to its shortest bond (to O)", "isotope": "45Sc", "quadrupole_coupling_size_MHz": 19.3, "highest_NQR_line_MHz": 3.99}, "Sc10": {"Vzz_1e21_V_per_m2": 3.18, "asymmetry": 0.62, "Vzz_axis": "at 80° to its shortest bond (to O)", "isotope": "45Sc", "quadrupole_coupling_size_MHz": 16.9, "highest_NQR_line_MHz": 3.47}, "Sc11": {"Vzz_1e21_V_per_m2": 3.92, "asymmetry": 0.38, "Vzz_axis": "at 83° to its shortest bond (to O)", "isotope": "45Sc", "quadrupole_coupling_size_MHz": 20.8, "highest_NQR_line_MHz": 4.4}, "Sc12": {"Vzz_1e21_V_per_m2": 3.8, "asymmetry": 0.68, "Vzz_axis": "at 83° to its shortest bond (to O)", "isotope": "45Sc", "quadrupole_coupling_size_MHz": 20.2, "highest_NQR_line_MHz": 4.12}, "Hf1": {"Vzz_1e21_V_per_m2": 28.7, "asymmetry": 0.16, "isotope": "177Hf", "quadrupole_coupling_size_MHz": 2339, "highest_NQR_line_MHz": 500}, "Hf2": {"Vzz_1e21_V_per_m2": 25.1, "asymmetry": 0.36, "isotope": "177Hf", "quadrupole_coupling_size_MHz": 2044, "highest_NQR_line_MHz": 432}, "Hf3": {"Vzz_1e21_V_per_m2": 22.2, "asymmetry": 0.35, "isotope": "177Hf", "quadrupole_coupling_size_MHz": 1807, "highest_NQR_line_MHz": 382}, "Hf4": {"Vzz_1e21_V_per_m2": 24.8, "asymmetry": 0.15, "isotope": "177Hf", "quadrupole_coupling_size_MHz": 2021, "highest_NQR_line_MHz": 432}, "Hf5": {"Vzz_1e21_V_per_m2": 19.4, "asymmetry": 0.21, "isotope": "177Hf", "quadrupole_coupling_size_MHz": 1578, "highest_NQR_line_MHz": 337}, "Hf6": {"Vzz_1e21_V_per_m2": 28.8, "asymmetry": 0.1, "isotope": "177Hf", "quadrupole_coupling_size_MHz": 2351, "highest_NQR_line_MHz": 503}, "Hf7": {"Vzz_1e21_V_per_m2": 22.7, "asymmetry": 0.3, "isotope": "177Hf", "quadrupole_coupling_size_MHz": 1848, "highest_NQR_line_MHz": 392}, "Hf8": {"Vzz_1e21_V_per_m2": 23.3, "asymmetry": 0.35, "isotope": "177Hf", "quadrupole_coupling_size_MHz": 1897, "highest_NQR_line_MHz": 401}, "Hf9": {"Vzz_1e21_V_per_m2": 18.9, "asymmetry": 0.15, "isotope": "177Hf", "quadrupole_coupling_size_MHz": 1543, "highest_NQR_line_MHz": 330}, "O1": {"Vzz_1e21_V_per_m2": 1.71, "asymmetry": 0.94, "isotope": "17O", "quadrupole_coupling_size_MHz": 1.06, "highest_NQR_line_MHz": 0.283}, "O2": {"Vzz_1e21_V_per_m2": -1.92, "asymmetry": 0.73, "isotope": "17O", "quadrupole_coupling_size_MHz": 1.19, "highest_NQR_line_MHz": 0.33}, "O3": {"Vzz_1e21_V_per_m2": -1.92, "asymmetry": 0.97, "isotope": "17O", "quadrupole_coupling_size_MHz": 1.19, "highest_NQR_line_MHz": 0.317}, "O4": {"Vzz_1e21_V_per_m2": 2.09, "asymmetry": 0.46, "isotope": "17O", "quadrupole_coupling_size_MHz": 1.29, "highest_NQR_line_MHz": 0.373}, "O5": {"Vzz_1e21_V_per_m2": 2.18, "asymmetry": 0.9, "isotope": "17O", "quadrupole_coupling_size_MHz": 1.35, "highest_NQR_line_MHz": 0.362}, "O6": {"Vzz_1e21_V_per_m2": 1.39, "asymmetry": 0.88, "isotope": "17O", "quadrupole_coupling_size_MHz": 0.858, "highest_NQR_line_MHz": 0.231}, "O7": {"Vzz_1e21_V_per_m2": 2.03, "asymmetry": 0.35, "isotope": "17O", "quadrupole_coupling_size_MHz": 1.26, "highest_NQR_line_MHz": 0.368}, "O8": {"Vzz_1e21_V_per_m2": -1.6, "asymmetry": 0.93, "isotope": "17O", "quadrupole_coupling_size_MHz": 0.991, "highest_NQR_line_MHz": 0.265}, "O9": {"Vzz_1e21_V_per_m2": 1.61, "asymmetry": 0.77, "isotope": "17O", "quadrupole_coupling_size_MHz": 0.994, "highest_NQR_line_MHz": 0.273}, "O10": {"Vzz_1e21_V_per_m2": 1.78, "asymmetry": 0.83, "isotope": "17O", "quadrupole_coupling_size_MHz": 1.1, "highest_NQR_line_MHz": 0.3}, "O11": {"Vzz_1e21_V_per_m2": 1.93, "asymmetry": 0.26, "isotope": "17O", "quadrupole_coupling_size_MHz": 1.2, "highest_NQR_line_MHz": 0.354}, "O12": {"Vzz_1e21_V_per_m2": -1.79, "asymmetry": 0.89, "isotope": "17O", "quadrupole_coupling_size_MHz": 1.11, "highest_NQR_line_MHz": 0.299}, "O13": {"Vzz_1e21_V_per_m2": 1.95, "asymmetry": 0.74, "isotope": "17O", "quadrupole_coupling_size_MHz": 1.21, "highest_NQR_line_MHz": 0.334}, "O14": {"Vzz_1e21_V_per_m2": -1.82, "asymmetry": 0.8, "isotope": "17O", "quadrupole_coupling_size_MHz": 1.13, "highest_NQR_line_MHz": 0.308}, "O15": {"Vzz_1e21_V_per_m2": 2.19, "asymmetry": 0.58, "isotope": "17O", "quadrupole_coupling_size_MHz": 1.36, "highest_NQR_line_MHz": 0.385}, "O16": {"Vzz_1e21_V_per_m2": 1.41, "asymmetry": 0.9, "isotope": "17O", "quadrupole_coupling_size_MHz": 0.87, "highest_NQR_line_MHz": 0.234}, "O17": {"Vzz_1e21_V_per_m2": 2.25, "asymmetry": 0.83, "isotope": "17O", "quadrupole_coupling_size_MHz": 1.39, "highest_NQR_line_MHz": 0.378}, "O18": {"Vzz_1e21_V_per_m2": -1.43, "asymmetry": 0.84, "isotope": "17O", "quadrupole_coupling_size_MHz": 0.886, "highest_NQR_line_MHz": 0.241}, "O19": {"Vzz_1e21_V_per_m2": 2.0, "asymmetry": 0.63, "isotope": "17O", "quadrupole_coupling_size_MHz": 1.24, "highest_NQR_line_MHz": 0.348}, "O20": {"Vzz_1e21_V_per_m2": -1.87, "asymmetry": 0.65, "isotope": "17O", "quadrupole_coupling_size_MHz": 1.16, "highest_NQR_line_MHz": 0.324}, "O21": {"Vzz_1e21_V_per_m2": 1.86, "asymmetry": 0.46, "isotope": "17O", "quadrupole_coupling_size_MHz": 1.15, "highest_NQR_line_MHz": 0.333}, "O22": {"Vzz_1e21_V_per_m2": 1.83, "asymmetry": 0.91, "isotope": "17O", "quadrupole_coupling_size_MHz": 1.14, "highest_NQR_line_MHz": 0.305}, "O23": {"Vzz_1e21_V_per_m2": 1.38, "asymmetry": 0.92, "isotope": "17O", "quadrupole_coupling_size_MHz": 0.852, "highest_NQR_line_MHz": 0.228}, "O24": {"Vzz_1e21_V_per_m2": 2.43, "asymmetry": 0.31, "isotope": "17O", "quadrupole_coupling_size_MHz": 1.5, "highest_NQR_line_MHz": 0.443}, "O25": {"Vzz_1e21_V_per_m2": 1.95, "asymmetry": 0.62, "isotope": "17O", "quadrupole_coupling_size_MHz": 1.21, "highest_NQR_line_MHz": 0.34}, "O26": {"Vzz_1e21_V_per_m2": -2.02, "asymmetry": 0.77, "isotope": "17O", "quadrupole_coupling_size_MHz": 1.25, "highest_NQR_line_MHz": 0.343}, "O27": {"Vzz_1e21_V_per_m2": 2.15, "asymmetry": 0.43, "isotope": "17O", "quadrupole_coupling_size_MHz": 1.33, "highest_NQR_line_MHz": 0.386}, "O28": {"Vzz_1e21_V_per_m2": -1.36, "asymmetry": 0.94, "isotope": "17O", "quadrupole_coupling_size_MHz": 0.839, "highest_NQR_line_MHz": 0.224}, "O29": {"Vzz_1e21_V_per_m2": 2.37, "asymmetry": 0.36, "isotope": "17O", "quadrupole_coupling_size_MHz": 1.47, "highest_NQR_line_MHz": 0.43}, "O30": {"Vzz_1e21_V_per_m2": 1.35, "asymmetry": 0.74, "isotope": "17O", "quadrupole_coupling_size_MHz": 0.839, "highest_NQR_line_MHz": 0.232}, "O31": {"Vzz_1e21_V_per_m2": 2.37, "asymmetry": 0.17, "isotope": "17O", "quadrupole_coupling_size_MHz": 1.47, "highest_NQR_line_MHz": 0.437}, "O32": {"Vzz_1e21_V_per_m2": 1.8, "asymmetry": 0.54, "isotope": "17O", "quadrupole_coupling_size_MHz": 1.11, "highest_NQR_line_MHz": 0.318}, "O33": {"Vzz_1e21_V_per_m2": -1.83, "asymmetry": 0.75, "isotope": "17O", "quadrupole_coupling_size_MHz": 1.13, "highest_NQR_line_MHz": 0.312}, "O34": {"Vzz_1e21_V_per_m2": 2.41, "asymmetry": 0.88, "isotope": "17O", "quadrupole_coupling_size_MHz": 1.49, "highest_NQR_line_MHz": 0.402}, "O35": {"Vzz_1e21_V_per_m2": 1.4, "asymmetry": 0.95, "isotope": "17O", "quadrupole_coupling_size_MHz": 0.869, "highest_NQR_line_MHz": 0.231}, "O36": {"Vzz_1e21_V_per_m2": 1.78, "asymmetry": 0.35, "isotope": "17O", "quadrupole_coupling_size_MHz": 1.1, "highest_NQR_line_MHz": 0.323}}}, "ground_state": {"method": "r²SCAN", "program": "dft", "energy_above_hull_meV_per_atom": 15, "magnetic_order": "none"}, "notes_on_the_results": {"notes": ["Where the asymmetry is near 1, Vzz's sign and axis say little."]}, "run_times": {"this_property": ["r²SCAN single point with electric field gradients (57 atoms, 60 k-points): 1.8 min on 16 vCPUs (AMD EPYC)."]}}